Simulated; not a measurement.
{"formula": "NaTlRuCl6", "space_group": "C2", "property": "magnetic ground state among collinear orders", "method": {"name": "r²SCAN+rVV10", "program": "dft", "known_error": "On insulators without a U in our tests, it told rightly whether a magnet has a net moment or is an antiferromagnet in 124 of 135, missed measured ordered moments by 0.4 μB on average, and gave an order to 9 of 22 that really have none. Its competing phases and elements may have used any of our builds. Put on one zero, their energies agreed within 0.13 meV per atom in nine of ten, but about one magnetic run in fifty ended in another state."}, "notes": ["The moments are spins alone, and a site's is that within a sphere whose radius is about 0.4 of its atom's shortest bond. That holds only a third to three quarters of a 4d or 5d ion's spin.", "A label such as Cl4 counts that element's sites, in the structure's order.", "The values with spin–orbit coupling rest on a further run, with no atom moved and the spins started along c. All the others leave it out.", "Without a U, the gap in r²SCAN+rVV10 of a compound with moments on an open d shell can be several times too narrow.", "The magnetic orders were compared without spin–orbit coupling, which is strong on Ru, and can change which is lowest."], "caution": "Some of these results are doubtful; see the notes after them.", "structure": {"cell": {"a": 14.111, "b": 10.64, "c": 7.061, "beta": 115.31}, "sites": [["Na", "4c", 0.2303, 0, 0.1631], ["Tl", "2a", 0, 0.356, 0], ["Tl", "2b", 0, 0.7334, 0.5], ["Ru", "4c", 0.2402, 0.6348, 0.2906], ["Cl", "4c", 0.1193, 0.5963, 0.938], ["Cl", "4c", 0.1376, 0.5106, 0.409], ["Cl", "4c", 0.1392, 0.8081, 0.2804], ["Cl", "4c", 0.1429, 0.1633, 0.3614], ["Cl", "4c", 0.1603, 0.2636, 0.8244], ["Cl", "4c", 0.1648, 0.9619, 0.7349]], "relaxed_in": "r²SCAN+rVV10", "starting_structure": "a calculated one from the Alexandria database"}, "values": {"magnetic_order": "antiferromagnetic", "kind_of_order_is_decided_in_this_method": true, "net_moment_μB_per_formula_unit": 0.0, "site_moments_μB": {"Ru": [1.3, -1.3], "Cl4": [0.06, -0.06], "Cl5": [0.03, -0.03], "Cl3": [0.08, -0.08], "Cl6": [0.07, -0.07], "Cl2": [0.03, -0.03]}, "with_spin_orbit": {"sizes_of_spin_moments_μB": {"Ru": 1.29}}, "without_it_on_the_same_k_points": {"sizes_of_spin_moments_μB": {"Ru": 1.3}}, "list_of_orders_from_another_structure_or_filling": [{"order": "the ground state's order (spins opposed in half of the Ru–Ru pairs at 6.35 Å and 2/3 at 6.73 Å)", "energy_meV_per_magnetic_atom": -11.7}, {"order": "spins opposed in none of the Ru–Ru pairs at 6.35 Å and 2/3 at 6.73 Å", "energy_meV_per_magnetic_atom": -9.2}, {"order": "spins opposed in all of the Ru–Ru pairs at 6.35 Å and 2/3 at 6.73 Å", "energy_meV_per_magnetic_atom": -7.6}, {"order": "spins opposed in none of the Ru–Ru pairs at 6.35 Å and 1/3 at 6.73 Å", "energy_meV_per_magnetic_atom": -6.1}, {"order": "parallel spins", "energy_meV_per_magnetic_atom": 0}]}, "ground_state": {"method": "r²SCAN+rVV10", "program": "dft", "energy_above_hull_meV_per_atom": 60}, "notes_on_the_results": {"notes": ["By their coarse meshes of k-points, the list's energies can be several meV off.", "The runs in the list of orders had another structure, spin state or filling of the orbitals than the ground state, so their energies don't measure the coupling of its spins.", "The crystal's relaxation began in space group P312 with 9 atoms in the primitive cell, and didn't keep that symmetry.", "Spins are opposed in all of the Ru–Ru pairs at 6.04 Å and in all at 6.25 Å. With its spins parallel, the net moment is 2.00 μB per formula unit, which counts the spin outside the spheres too.", "This is the lowest state found from seven collinear starts. The list's distances and energies, per Ru, are from rougher runs with fewer k-points, on the structure to which parallel spins first relaxed. With the two compared states relaxed and with the full k-points, this state lies 6.8 meV per Ru below parallel spins. The list leaves out further states, from +72 up.", "Parallel spins gain 126 meV per Ru by a distortion that changes the crystal's symmetry, to which an opposed order led, and the comparison allows for that.", "The ground state's band edges weren't searched for again with spin–orbit coupling, so its gap with that may be too wide."]}}